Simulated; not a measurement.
{"formula": "Ir2ZrGe", "space_group": "Cmcm", "property": "plasma frequency and Fermi velocity", "method": {"name": "r²SCAN", "program": "The DFT code and BoltzTraP2 26.3.1", "known_error": "In our tests on 28 metals, its plasma frequencies missed the measured ones by 13% in the median and were mostly too high, most of all in the magnets Fe and FeSn, at 1.7 and 2.6 times the measured."}, "notes": ["BoltzTraP2 interpolated the bands from 770 irreducible k-points. The sums over the Fermi surface are at 300 K, without spin–orbit coupling. The plasma frequency is Drude's, unscreened. All electrons are taken to have one mean free path λ, which isn't calculated. Correlations that make electrons heavier are left out."], "values": {"plasma_frequency_eV": 3.21, "rms_fermi_velocity_1e5_m_per_s": 3.19, "resistivity_times_mean_free_path_1e-16_ohm_m2": 17.2, "lowest_plasma_frequency_eV": 2.48, "highest_plasma_frequency_eV": 4.24, "resistivity_times_mean_free_path_along_best_axis_1e-16_ohm_m2": 11.1, "resistivity_times_mean_free_path_along_worst_axis_1e-16_ohm_m2": 24.1}, "structure": {"cell": {"a": 3.682, "b": 9.993, "c": 7.052}, "sites": [["Ir", "8f", 0, 0.1321, 0.0484], ["Zr", "4c", 0, 0.4514, 0.25], ["Ge", "4c", 0, 0.7334, 0.25]], "relaxed_in": "r²SCAN", "starting_structure": "a calculated one from the Alexandria database"}, "ground_state": {"method": "r²SCAN", "program": "dft", "energy_above_hull_meV_per_atom": 97, "magnetic_order": "none"}, "notes_on_the_results": {"notes": ["The plasma frequency is 4.24 eV along a, 2.61 along c and 2.48 along b, with a root mean square of 3.21. On their own k-mesh, these sums have 0.63 states per eV and atom at the Fermi level.", "The resistivity times λ is 11.1 × 10⁻¹⁶ Ω m² along a, 23.5 along c and 24.1 along b, with a harmonic mean of 17.2."]}, "run_times": {"this_property": ["r²SCAN single point with band energies (8 atoms, 384 k-points, bands at 120 k-points): 30 s on 4 vCPUs (Intel Xeon).", "r²SCAN single point with band energies, 4 runs (8 atoms, 384 k-points): from 8 s to 18 s (both of those: bands at 320 k-points) on 16 vCPUs, summing to 54 s.", "BoltzTraP2, band interpolation and Boltzmann transport, 3 runs (8 atoms, 6 bands): from 3 s (120 irreducible k-points) to 8 s (770 irreducible k-points) on 4 vCPUs (AMD EPYC), summing to 15 s.", "Together these used 17 vCPU-minutes."]}}